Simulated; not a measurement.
{"formula": "Sb2Br9", "space_group": "P-3m1", "property": "Mössbauer parameters", "of": {"nucleus": "121Sb"}, "method": {"name": "r²SCAN+rVV10", "program": "dft", "known_error": "In our tests its isomer shifts missed 16 measured ones by 0.5 mm/s on average, and its quadrupole couplings missed 83 measured ones of various elements, three of them Sb's, by 10% in the median."}, "notes": ["The parameters are for atoms at rest. Velocities are for the γ ray of 37.13 keV. The coupling is eQVzz, for the ground level's tabulated quadrupole moment Q of −543 mb (Stone, IAEA, INDC(NDS)-0833, 2021).", "The isomer shift is against InSb, from the density at the nucleus by a straight line that is fitted to the measured shifts of 16 sites. In our tests that line put InSb itself at +0.47 mm/s, and not at zero. How well it ranks similar crystals hasn't been tested.", "Spin–orbit coupling is left out, which can move the gradients at and beside Sb. In our tests it moved some heavy elements' by next to nothing, and Bi's in Bi₂Se₃ by over half."], "caution": "Some of these results are doubtful; see the notes after them.", "structure": {"cell": {"a": 7.437, "c": 9.212}, "sites": [["Sb", "2d", "1/3", "2/3", 0.1928], ["Br", "3e", 0.5, 0, 0], ["Br", "6i", 0.1658, 0.8342, 0.3292]], "relaxed_in": "r²SCAN+rVV10", "starting_structure": "a calculated one from the Materials Project"}, "values": {"sites": {"Sb": {"isomer_shift_mm_per_s": 0.01, "quadrupole_coupling_mm_per_s": 0.06, "Vzz_1e21_V_per_m2": -0.144, "asymmetry": 0, "Vzz_axis": "along c"}}}, "ground_state": {"method": "r²SCAN+rVV10", "program": "dft", "energy_above_hull_meV_per_atom": 125, "magnetic_order": "none"}, "notes_on_the_results": {"notes": ["At Sb, a coarser mesh of k-points changes the quadrupole coupling by 0.01 mm/s.", "By Löwdin's projections, Sb's valence shell holds 1.53 s and 2.32 p electrons, of which the p orbital along the axis of Vzz holds 0.79 electrons, and the two across it 0.76 each on average. These counts move charge from anions to cations, so they compare only between sites with like neighbours, and to about 0.03 electron. In our tests an imbalance of under 0.2 electron followed the gradient poorly. In a few test crystals an s electron was worth about −19 mm/s of shift, and a p electron +1.", "The remaining notes are on the crystal's structure and ground state.", "By the formula's charges, its Sb has a partly filled s shell, so in the real crystal those ions may split into two valences and open a gap. In our tests BaBiO₃, SrBiO₃ and BiO₂ were metals with one Bi site, but had gaps in lower forms with two."]}, "run_times": {"this_property": ["r²SCAN+rVV10 single point with electric field gradients, 2 runs (11 atoms): 12 s (288 k-points) and 13 s (525 k-points) on 16 vCPUs (AMD EPYC).", "r²SCAN+rVV10 single point (11 atoms, 288 k-points): 16 s on 16 vCPUs (AMD EPYC).", "Together these used 11 vCPU-minutes."]}}